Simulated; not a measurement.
{"formula": "Ba2BiIrO6", "space_group": "P-1", "property": "vacancy", "of": {"defect": "Ba vacancy", "charge": 0}, "method": {"name": "r²SCAN supercell, relaxed in a fixed cell", "program": "dft", "known_error": "In 25 pure metals the vacancy's energy was 0.3 eV from the measured one on average and up to 1.1 eV off, and five vacancies other than O's in compounds with a gap were 0.2 to 1.1 eV too low; no alloy or metallic compound was checked, and of magnetic compounds only two oxides, whose O vacancies were 0.3 and 0.9 eV too high."}, "notes": ["Only the neutral defect was calculated, though in a crystal with a gap a charged one may cost less.", "The values leave out spin–orbit coupling.", "The remaining notes are on the crystal's structure and ground state.", "The crystal's structure is within 0.1 Å of space group R-3.", "The magnetic orders were compared without spin–orbit coupling, which is strong on Ir, and can change which is lowest.", "r²SCAN can choose the wrong magnetic order, or give one to a crystal that really has none."], "caution": "Some of these results are doubtful; see the notes after them.", "structure": {"cell": {"a": 5.953, "b": 5.959, "c": 5.962, "alpha": 60.95, "beta": 60.95, "gamma": 60.96}, "sites": [["Ba", "2i", 0.2514, 0.2514, 0.2515], ["Bi", "1a", 0, 0, 0], ["Ir", "1h", 0.5, 0.5, 0.5], ["O", "2i", 0.2287, 0.3105, 0.7301], ["O", "2i", 0.265, 0.7761, 0.687], ["O", "2i", 0.3132, 0.7272, 0.2241]], "relaxed_in": "r²SCAN", "starting_structure": "a calculated one from the Materials Project"}, "values": {"formation_energy_with_its_atom_put_in_its_element_eV": null, "element_as": null, "change_of_net_moment_muB": null}, "ground_state": {"method": "r²SCAN", "program": "dft", "energy_above_hull_meV_per_atom": 20, "magnetic_order": "antiferromagnetic"}, "notes_on_the_results": {"notes": ["Those differ slightly, which adds to the error of any difference between the runs, and can by itself fail a check.", "Its energy isn't settled. The crystal itself has a lower form, into which the defect lets it relax. With the atom put back, the supercell of 60 atoms relaxes to 4 meV per atom under the crystal, or 0.22 eV in all. There O has moved furthest, by 0.09 Å, and to within 0.1 Å the space group is P-1. In a supercell of 60 atoms that repeats every 10.3 Å, the calculation gave 6.21 eV for the vacancy, against bcc Ba (space group Im-3m). The vacancy is set against the supercell relaxed without it, which lies 0.22 eV under the undistorted crystal. A lone vacancy's energy in this crystal may be very different, so nothing here counts as a value. A learned potential (PET-OMat) gave DFT its first guess. Four further starting structures for DFT had a new bond between two of the vacancy's anions. Those gave no clearly lower form.", "The remaining notes are on the crystal's structure and ground state.", "Without a U, the gap in r²SCAN of a compound with moments on an open d shell can be several times too narrow."]}, "run_times": {"this_property": ["The learned potential PET-OMat, relaxations of a supercell with a vacancy (59 atoms, 1 defect position): 1.8 min on 16 vCPUs (AMD EPYC).", "r²SCAN relaxation in a fixed cell, 7 runs (18 k-points, spin-polarised): from 3.3 min (59 atoms, 16 steps) to 10 min (59 atoms, 17 steps) on 16 vCPUs, summing to 42 min.", "r²SCAN single point, 7 runs (spin-polarised): from 13 s (20 atoms, 54 k-points) to 4.3 min (59 atoms, 48 k-points) on 16 vCPUs, summing to 12 min.", "r²SCAN single point (59 atoms, 18 k-points, spin-polarised): 1.9 min on 16 vCPUs (AMD EPYC).", "Together these used 15 vCPU-hours.", "Its runs, timed or not, include those on the perfect crystal, but not any shared ones behind its element's energy."]}}